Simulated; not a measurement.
{"formula": "CaNpS3", "space_group": "Pnma", "property": "Mössbauer parameters", "of": {"nucleus": "237Np"}, "method": {"name": "r²SCAN", "program": "dft", "known_error": "In our tests its isomer shifts missed 6 measured ones by 6 mm/s on average, of a range of 92."}, "notes": ["The parameters are for atoms at rest. They are calculated with harder PAW data than usual. Velocities are for the γ ray of 59.54 keV. The coupling is eQVzz, for the ground level's tabulated quadrupole moment Q of +3886 mb (Stone, IAEA, INDC(NDS)-0833, 2021).", "The isomer shift is against NpAl₂, from the density at the nucleus by a straight line that is fitted to the measured shifts of 6 sites. So few sites, of which only one is in a metal, make the known error itself unsure. The one of Np(VI) was missed by 16 mm/s when it was left out of the fit. We haven't compared this nucleus's calculated couplings with measured ones.", "Spin–orbit coupling is left out, which can move the gradients at and beside Np. In our tests it moved some heavy elements' by next to nothing, and Bi's in Bi₂Se₃ by over half.", "The gradients are those of the magnetic state, whose order, uneven filling of the orbitals or slight distortion can give a site a gradient or an asymmetry that the structure's symmetry forbids.", "The remaining notes are on the crystal's structure and ground state.", "A partly filled 5f shell has several states in r²SCAN, and a calculation can end in one that is up to 0.1 eV per atom above the lowest, with another gap and another ranking of the magnetic orders.", "The ground state's moments on neptunium are the spins alone, without the orbital moments that spin–orbit coupling brings. The real moments on neptunium, and their order, may be quite different, or they may vanish.", "r²SCAN puts the filled 5f levels of neptunium too high and the empty ones too low, so the real gap may be much wider than r²SCAN's.", "r²SCAN can choose the wrong magnetic order, or give one to a crystal that really has none."], "caution": "The crystal's structure or ground state is in some doubt; see the notes after the results.", "values": {"sites": {"Np": {"isomer_shift_mm_per_s": -1, "quadrupole_coupling_mm_per_s": null}}}, "structure": {"cell": {"a": 7.521, "b": 4.002, "c": 15.181}, "sites": [["Ca", "4c", 0.1094, 0.25, 0.2149], ["Np", "4c", 0.2632, 0.25, 0.9592], ["S", "4c", 0.0137, 0.25, 0.4042], ["S", "4c", 0.1707, 0.25, 0.7869], ["S", "4c", 0.3735, 0.25, 0.5611]], "relaxed_in": "r²SCAN", "starting_structure": "a calculated one from the Alexandria database"}, "ground_state": {"method": "r²SCAN", "program": "dft", "energy_above_hull_meV_per_atom": 42, "magnetic_order": "ferromagnetic", "kind_of_order_is_decided_in_this_method": false}, "notes_on_the_results": {"notes": ["At Np the calculation gives a quadrupole coupling eQVzz of −26.48 mm/s, from Vzz = −13.5 at 29° to its shortest bond (to S) and η = 0.57, with Vzz in 10²¹ V/m².", "No quadrupole coupling is given as a value, since the f shell may be partly filled, and this calculation can't be relied on for which of its orbitals are filled.", "No hyperfine field is given, since at Np it usually comes mostly from the 5f electrons' orbital moment, which needs spin–orbit coupling.", "The remaining notes are on the crystal's structure and ground state.", "The magnetic order is undecided, since the states that were compared may fill their orbitals differently."]}, "run_times": {"this_property": ["r²SCAN single point with electric field gradients (20 atoms, 80 k-points, spin-polarised, 800 eV cutoff): 33 min on 16 vCPUs (Intel Xeon)."]}}